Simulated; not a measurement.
{"formula": "Cu3Au3Al2", "space_group": "Immm", "property": "Bader charges", "method": {"name": "r²SCAN, with Bader's analysis of the density", "program": "our DFT code", "known_error": "In our tests on over 100 crystals, our DFT code's and VASP's mean charges of an element differed by 0.01 e in the median, and by about 0.3 e at most, in perchlorates, where our DFT code's match a calculation with all the electrons."}, "notes": ["Sites are numbered by element in the order of the structure's list, and are given only where an element's atoms differ by 0.05 e or more.", "A Bader charge is not an oxidation state: in a salt it's usually smaller, and in an alloy it also counts how the atoms share the space.", "Our own script averages the atoms' charges, and gives any maximum of the density on a bond between two like atoms of a non-metal or metalloid to those atoms.", "Electrons between the atoms, as in an electride, count as an atom's unless the density has a maximum there.", "The values leave out spin–orbit coupling."], "values": {"mean_charges_e": {"Cu": 0.0, "Au": -1.26, "Al": 1.89}, "charges_of_unlike_sites_e": {"Cu1": 0.09, "Cu2": -0.04, "Au1": -0.63, "Au2": -1.58}, "mean_basin_volumes_Å3": {"Cu": 12.9, "Au": 21.8, "Al": 6.6}}, "structure": {"cell": {"a": 4.543, "b": 4.608, "c": 11.209}, "sites": [["Cu", "2a", 0, 0, 0], ["Cu", "4j", 0.5, 0, 0.3829], ["Au", "2c", 0.5, 0.5, 0], ["Au", "4j", 0.5, 0, 0.1408], ["Al", "4i", 0, 0, 0.2495]], "relaxed_in": "r²SCAN", "starting_structure": "a calculated one from the Alexandria database"}, "ground_state": {"method": "r²SCAN", "program": "our DFT code", "energy_above_hull_meV_per_atom": 76, "magnetic_order": "none"}, "run_times": {"this_property": ["Our DFT code, r²SCAN single point with Bader charges (8 atoms, 864 k-points): 83 s on 4 vCPUs (Intel Xeon)."]}}